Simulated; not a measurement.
{"formula": "Rb2ZnBr4", "space_group": "Pnma", "property": "relaxed structure and formation energy", "method": {"name": "r²SCAN+rVV10", "program": "dft"}, "notes": ["A learned potential took the relaxation's first steps, and DFT finished it. No distortion of lower symmetry was looked for, except any that an order of spins or orbitals brings, so the crystal may be unstable against one.", "The hull is built from a list of measured and predicted phases of these elements, in the same method. Most of those were relaxed by a learned potential and then loosely by DFT, which in a few left the potential's cell as it was.", "A label such as Rb1 counts that element's sites, in the structure's order.", "The formation energy is relative to bcc Rb, hcp Zn and solid Br₂.", "The gap of a halide in r²SCAN+rVV10 is typically 25 to 35% too narrow, by our tests."], "values": {"formation_energy_eV_per_atom": -1.622, "energy_above_hull_meV_per_atom": 0, "cohesive_energy_eV_per_atom": 2.95, "band_gap_eV": 4.3, "gap_is_direct": true, "least_direct_gap_eV": 4.3, "density_g_per_cm3": 3.87, "volume_Å3_per_atom": 34.05, "magnetic_order": "none", "dimensions_of_bonding": 3, "is_polar": false, "nearest_neighbours_Å": {"Zn–Br": 2.39, "Rb–Br": 3.4}, "neighbours": {"Rb1": "9 Br (7 at 3.40 to 3.48 and 2 at 3.91 Å)", "Rb2": "8 Br at 3.45 to 3.80 Å [3 more Br at 4.41 to 4.49 Å]", "Zn": "4 Br (3 at 2.39 and 1 at 2.41 Å) [ZnBr₄ tetrahedron, angles 105 to 116°]", "Br1": "1 Zn at 2.39 Å and 4 Rb (1 at 3.45, 1 at 3.46 and 2 at 3.91 Å)", "Br2": "1 Zn at 2.41 Å and 5 Rb at 3.40 to 3.80 Å", "Br3": "1 Zn at 2.39 Å and 4 Rb at 3.46 to 3.66 Å"}, "shortest_distances_of_other_pairs_Å": {"Rb–Zn": 3.83}, "lowest_mixture_of_other_formulas": [{"formula": "Rb3ZnBr5", "space_group": "Pnma", "share_of_atoms": 0.857, "formation_energy_eV_per_atom": -1.713, "structure_is_from": "the Materials Project"}, {"formula": "ZnBr2", "space_group": "I4_1/acd", "share_of_atoms": 0.143, "formation_energy_eV_per_atom": -1.011, "structure_is_from": "the Materials Project"}], "energy_above_that_mixture_meV_per_atom": -9}, "measured": ["Measured on Rb2ZnBr4 (Pna21): volume 35.64 Å³/atom (diffraction)."], "structure": {"cell": {"a": 9.66, "b": 7.488, "c": 13.178}, "sites": [["Rb", "4c", 0.0207, 0.25, 0.1707], ["Rb", "4c", 0.3778, 0.25, 0.9163], ["Zn", "4c", 0.2741, 0.25, 0.5763], ["Br", "4c", 0.0205, 0.25, 0.9082], ["Br", "4c", 0.1849, 0.25, 0.4055], ["Br", "8d", 0.1746, 0.5079, 0.6548]], "relaxed_in": "r²SCAN+rVV10", "before_relaxation": {"source": "a calculated one from the Materials Project", "space_group": "Pna2_1", "cell": {"a": 9.74, "b": 13.434, "c": 7.638}, "sites": [["Rb", "4a", 0.0168, 0.1747, 0], ["Rb", "4a", 0.1218, 0.4159, 0.4989], ["Zn", "4a", 0.2232, 0.0778, 0.5066], ["Br", "4a", 0.022, 0.9152, 0.0196], ["Br", "4a", 0.1768, 0.6486, 0.2665], ["Br", "4a", 0.183, 0.4111, 0.9898], ["Br", "4a", 0.1872, 0.6664, 0.7592]]}}, "notes_on_the_results": {"notes": ["The crystal's relaxation began in space group Pna2_1 with 28 atoms in the primitive cell, and ended within 0.03 Å of the higher symmetry of space group Pnma.", "Another structure of this formula, one built by analogy with a form of K₂ZnBr₄, in space group P2_1/m, lies 5 meV per atom below the crystal, which counts as a tie, and has nearly the same volume.", "The relaxed crystal is itself among the listed phases, one from the Materials Project, and the Materials Project or the COD lists a sample in that entry's space group, which needn't be the relaxed crystal's.", "No moments survive from a start with parallel spins.", "The band gap is direct, at Γ."], "on_the_method": {"known_error": "On compounds with a large volume per atom in our tests, it missed measured formation enthalpies by 0.06 eV per atom and volumes by 1.7% on average. Its competing phases and elements may have used any of our builds. Put on one zero, their energies agreed within 0.13 meV per atom in nine of ten, but about one magnetic run in fifty ended in another state."}}, "run_times": {"relaxation_and_ground_state": ["The learned potential PET-MAD, first guess at the structure, which DFT may not use (28 atoms): 14 s on 4 vCPUs (AMD EPYC).", "r²SCAN+rVV10 single point (28 atoms, 12 k-points, spin-polarised): 17 s on 16 vCPUs (AMD EPYC).", "r²SCAN+rVV10 relaxation, 3 runs (28 atoms): from 10 s (12 k-points, 2 steps) to 27 s (12 k-points, 7 steps) on 16 vCPUs (AMD EPYC), summing to 58 s.", "r²SCAN+rVV10 single point with band energies, 2 runs (28 atoms, 12 k-points): 12 s (bands at 4 k-points) and 36 s (bands at 47 k-points) on 16 vCPUs (AMD EPYC).", "Together these used 34 vCPU-minutes."]}}